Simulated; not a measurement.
{"conductor": "RuSi (CsCl type)", "space_group": "Pm-3m (221)", "shape": "a free-standing wire along [111]", "atoms_in_the_bare_cut's_repeat": "Ru3Si3", "nominal_diameter_nm_at_r²SCAN's_lattice": 0.43, "series": ["The wires of RuSi (CsCl type) along [111]"], "about": "The ballistic conductance counts the channels that are open along the current, with the atoms at rest. It's the most that this perfect periodic structure could pass, with ideal contacts, and isn't a resistivity: a real line conducts far less once it's longer than a mean free path, and roughness can scatter its surface's states most.", "method": "Plane-wave PAW DFT in VASP, in r²SCAN, PBEsol and RPBE, at 450 eV, with the datasets Si and Ru_pv, about 11 Å of vacuum and no dipole correction. The structure is r²SCAN's, and in PBEsol and RPBE it's scaled evenly to that method's own bulk volume, without being relaxed again. The self-consistent run, which gives the work function, has a Gaussian smearing of 0.06 eV, and k-points that span 60 Å or more. In its fixed potential we took the bands and their slopes at 53 k-points in r²SCAN, on a mesh that is 5 times as fine near the Fermi level. Our own script then continued each level linearly across its cell of that mesh, found the chemical potential at 300 K, and averaged the number of open channels over the electrons' energies. The bulk's values are calculated likewise, along the same direction. The nominal diameter and cross-section are those of a cylinder that holds the conductor's atoms at the bulk's mean volume for an atom. The excess energy is at 0 K, over as much of the bulk crystal as its atoms make. 1 fΩ m² is 10⁻¹⁵ Ω m², and one quantum is 77.5 µS.", "structure_found_by": "Of the round cuts of about this diameter through the crystal, we took the one that breaks the fewest bonds for its girth and keeps near the formula, by a count of bonds and not by DFT. It keeps r²SCAN's bulk lattice along its axis, in the shortest repeat. PBEsol relaxed all its atoms, both as cut and from a shaken start with no symmetry. The shaken one ended no lower, to within 4 meV, so r²SCAN then relaxed the other. Longer repeats and other packings weren't searched, so it needn't be the lowest form, and a real wire might reconstruct or break up. r²SCAN's relaxation has 0.1 eV of smearing, and k-points that span 80 Å or more. With those it also tried a start with parallel moments and one with mixed signs. The cell is 0.141 eV lower with moments, so it was relaxed again with them, and the other methods start from those. Each method's final run also started from larger moments, whose state is taken, with no further relaxation, if it's over 3 meV lower. r²SCAN was also searched again with its final run's settings, from parallel and mixed moments, and the lowest settled state is taken if it's over 3 meV lower, in that method alone and with no further relaxation. Another magnetic order may be lower still.", "tests": "Our sums gave free electrons' exact conductance within 1% in one, two and three dimensions, but they can miscount at a node or a small gap, usually upwards, unless the mesh there is very fine. Several metals' bulk conductances are within about 1% of those that a second code, our DFT code, gave by another method, and CoSi's and CuAl2's within 3%. A finer mesh moved most tested bulks' by at most about 1%. In six wires, of Cu, Ru, Mo, NiAl, CoSi and NbAs, a cutoff of 600 eV, 5 Å more vacuum or denser k-points in the self-consistent run moved r²SCAN's conductance by at most 1.3%, its excess energy by 0.2% and its work function by 0.09 eV (2%). Two other settings matter more. ", "lab_check": "The conductance hasn't been checked against measurements. The work functions missed our check, on 24 clean faces of ten elements, in films of 1.5 nm or more, against Derry, Kern and Worth's recommended values (as arXiv:1902.07811 quotes them). On average r²SCAN's were 0.28 eV (5.9%) off, PBEsol's 0.20 eV (4.2%) and RPBE's 0.41 eV (8.7%), mostly too low, where our mark was 5%. Their changes between faces were 38 to 43% off, against a mark of 35%, though about 89% had the right sign.", "doubts": ["Some of these results are doubtful; see the notes after them."], "results": {"r²SCAN": {"ballistic_conductance_along": {"[111]": {"in_quanta_of_2e2_over_h": 2.08, "per_area_of_the_cross_section_per_fOhm_m2": 1.09, "the_bulk's_per_fOhm_m2": 0.435, "over_the_bulk's": 2.51, "quanta_with_the_chemical_potential_shifted_by_eV": {"-0.2": 1.59, "-0.1": 1.53, "+0.1": 2.53, "+0.2": 3.03}, "percent_in_the_up_spin": 48, "conductivity_over_the_bulk's_if_all_states_had_one_lifetime": 1.43}}, "density_of_states_at_the_chemical_potential_per_eV_and_atom_of_the_conductor": 0.568, "the_bulk's_density_of_states": 0.118, "work_function_eV": 4.38, "excess_energy_eV_per_atom": 1.718, "excess_energy_per_nominal_surface_J_m2": 2.4, "moments_in_the_atoms'_spheres_muB": {"least": -0.04, "most": 0.6, "sum": 1.68}}, "PBEsol": {"lengths_scaled_by": 0.9982, "ballistic_conductance_along": {"[111]": {"in_quanta_of_2e2_over_h": 2.43, "per_area_of_the_cross_section_per_fOhm_m2": 1.28, "the_bulk's_per_fOhm_m2": 0.456, "over_the_bulk's": 2.81, "quanta_with_the_chemical_potential_shifted_by_eV": {"-0.2": 1.56, "-0.1": 1.62, "+0.1": 2.92, "+0.2": 2.61}, "percent_in_the_up_spin": 41, "conductivity_over_the_bulk's_if_all_states_had_one_lifetime": 1.27}}, "density_of_states_at_the_chemical_potential_per_eV_and_atom_of_the_conductor": 0.869, "the_bulk's_density_of_states": 0.129, "work_function_eV": 4.52, "excess_energy_eV_per_atom": 1.887, "excess_energy_per_nominal_surface_J_m2": 2.65, "moments_in_the_atoms'_spheres_muB": {"least": -0.02, "most": 0.45, "sum": 1.29}}, "RPBE": {"lengths_scaled_by": 1.011, "ballistic_conductance_along": {"[111]": {"in_quanta_of_2e2_over_h": 2.26, "per_area_of_the_cross_section_per_fOhm_m2": 1.17, "the_bulk's_per_fOhm_m2": 0.445, "over_the_bulk's": 2.62, "quanta_with_the_chemical_potential_shifted_by_eV": {"-0.2": 1.53, "-0.1": 1.56, "+0.1": 2.84, "+0.2": 2.93}, "percent_in_the_up_spin": 44, "conductivity_over_the_bulk's_if_all_states_had_one_lifetime": 1.28}}, "density_of_states_at_the_chemical_potential_per_eV_and_atom_of_the_conductor": 0.792, "the_bulk's_density_of_states": 0.135, "work_function_eV": 4.33, "excess_energy_eV_per_atom": 1.467, "excess_energy_per_nominal_surface_J_m2": 2.01, "moments_in_the_atoms'_spheres_muB": {"least": -0.03, "most": 0.52, "sum": 1.47}}, "PBEsol+SOC": {"no_result": "It's magnetic in PBEsol, and we added spin–orbit coupling only where there are no moments."}}, "agreement_on_the_conductance_per_area": {"[111]": {"range_across_methods_as_percent_of_their_mean": 16, "it_is": "above the bulk's in every method"}}, "inside_the_wire": {"about": "In r²SCAN. The shares of the conductance along [111] weigh each state by its projections on the atoms' spheres, which favour d orbitals.", "a_bond_joins_atoms_of_the_ideal_cut_within_A": 3.03, "percent_of_the_bulk's_bonds_lost": 57, "mean_change_in_a_bond's_length_percent": -4.5, "widest_distance_across_between_nuclei_A": 2.2, "percent_of_atoms_that_lost_a_bond": 100, "percent_of_the_conductance_on_those": 100}, "structure_in_r²SCAN": {"repeat_A": [[5.0503, 0.0, 0.0]], "currents'_directions": {"[111]": [1.0, 0.0, 0.0]}, "atoms_A": [["Si", 2.525, 3.425, 4.678], ["Ru", 0.0, 3.425, 4.677], ["Si", 0.842, 4.511, 6.559], ["Ru", 3.367, 4.512, 6.56], ["Si", 4.208, 2.339, 6.559], ["Ru", 1.683, 2.338, 6.56]], "their_moments_muB": [-0.04, 0.61, -0.04, 0.61, -0.04, 0.61]}, "notes_on_the_results": {"doubts": ["It has moments in r²SCAN, unlike the bulk in these runs. r²SCAN tends to overestimate a metal's moments, so they may be too large or spurious."]}, "run_times": ["r²SCAN relaxation of a bulk crystal, in VASP, 2 runs (2 atoms): 12 to 34 s each on 16 vCPUs (AMD EPYC).", "r²SCAN bands of a bulk crystal, in VASP (2 atoms): 191 s on 16 vCPUs (AMD EPYC).", "PBEsol relaxation of a bulk crystal, in VASP, 2 runs (2 atoms): 7 to 14 s each on 16 vCPUs (Intel Xeon).", "PBEsol bands of a bulk crystal, in VASP (2 atoms): 105 s on 16 vCPUs (Intel Xeon).", "RPBE relaxation of a bulk crystal, in VASP, 2 runs (2 atoms): 9 to 11 s each on 16 vCPUs (AMD EPYC).", "RPBE bands of a bulk crystal, in VASP (2 atoms): 84 s on 16 vCPUs (Intel Xeon).", "PBEsol bands with spin–orbit coupling of a bulk crystal, in VASP (2 atoms): 659 s on 16 vCPUs (AMD EPYC).", "PBEsol relaxation of a wire, in VASP, 2 runs (6 atoms): 45 to 47 s each on 16 vCPUs (AMD EPYC).", "r²SCAN relaxation of a wire, in VASP, 2 runs (6 atoms): 123 to 211 s each on 16 vCPUs (Intel Xeon).", "r²SCAN single point of a wire, in VASP, 5 runs (6 atoms): 123 to 345 s each on 16 vCPUs (AMD EPYC, Intel Xeon).", "r²SCAN bands of a wire, in VASP (6 atoms): 724 s on 16 vCPUs (AMD EPYC).", "r²SCAN single point of a bulk crystal, in VASP (2 atoms): 64 s on 16 vCPUs (AMD EPYC).", "PBEsol bands of a wire, in VASP (6 atoms): 226 s on 16 vCPUs (AMD EPYC).", "PBEsol single point of a wire, in VASP (6 atoms): 27 s on 16 vCPUs (Intel Xeon).", "PBEsol single point of a bulk crystal, in VASP (2 atoms): 18 s on 16 vCPUs (Intel Xeon).", "RPBE bands of a wire, in VASP (6 atoms): 310 s on 16 vCPUs (AMD EPYC).", "RPBE single point of a wire, in VASP (6 atoms): 45 s on 16 vCPUs (AMD EPYC).", "RPBE single point of a bulk crystal, in VASP (2 atoms): 18 s on 16 vCPUs (AMD EPYC)."]}